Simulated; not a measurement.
{"formula": "RhAs3", "space_group": "Im-3", "property": "surface energy and work function", "of": {"face": "(2 1 1)", "terminations": ["half a plane of Rh, with As at 0.55 Å beneath it as cut", "As, with half a plane of Rh at 0.20 Å and As at 0.40 Å beneath it as cut"]}, "method": {"name": "r²SCAN on a slab", "program": "dft", "known_error": "In our r²SCAN tests, work functions were 0.2 eV too low on average and up to 0.7 (37 faces of 16 crystals), and five elements' mean surface energies within 21% of measurement; compounds' are untested."}, "notes": ["The surface stress is rough: in our test on one face of a metal, it went from 0.8 to 1.9 N/m with the mesh and the thickness.", "The cut isn't flat, but goes round some atoms.", "The slab's two sides differ, so its energy and stress are their means, and any pair of numbers is in the order of the terminations.", "The slab is bare and stoichiometric. A learned potential (PET-OMat) chose its cut and starting positions, from which r²SCAN relaxed it, with its middle held. A reconstruction may have been missed, and no other thickness was tried."], "caution": "The crystal's structure or ground state is in some doubt; see the notes after the results.", "values": {"mean_surface_energy_J_per_m2": 1.36, "work_function_eV": [4.66, 4.83], "mean_tensile_surface_stress_averaged_over_directions_N_per_m": 0.4, "outer_atoms_move_out_from_slab_middle_A": [{"Rh": -0.18}, {"As": -0.2}]}, "structure": {"cell": {"a": 8.499}, "sites": [["Rh", "8c", 0.25, 0.25, 0.25], ["As", "24g", 0, 0.1457, 0.3485]], "relaxed_in": "r²SCAN", "starting_structure": "a measured one from the Crystallography Open Database", "slab": {"atoms": 48, "thickness_A": 10.4, "surface_cell": {"a": 7.36, "b": 12.02, "gamma": 90.0}}}, "ground_state": {"method": "r²SCAN", "program": "dft", "energy_above_hull_meV_per_atom": 0, "magnetic_order": "none"}, "notes_on_the_results": {"notes": ["The cut breaks 9.0 Rh–As (2.45 Å) and 4.5 As–As (2.48 to 2.58 Å) bonds per nm², for the two new faces together.", "Another cut of this face gives 1.37 J/m², as the mean of its two sides.", "Another cut of this face gives 1.38 J/m².", "The remaining notes are on the crystal's structure and ground state.", "The ground state's bands, in r²SCAN, touch or overlap only slightly, and that functional can close a real gap."]}, "run_times": {"this_property": ["The learned potential PET-OMat, first guess at the structure, which DFT may not use (16 atoms): 13 s on 4 vCPUs (Intel Xeon).", "The learned potential PET-OMat, screening and relaxations of candidate slabs, 3 runs (at most 112 atoms): from 77 s (1 face) to 3.4 min (7 faces) on 16 vCPUs (AMD EPYC), summing to 6.0 min.", "r²SCAN relaxation in a fixed cell, 7 runs (cell with vacuum): from 52 s (32 atoms, 25 k-points, 6 steps) to 4.5 min (96 atoms, 9 k-points, 7 steps) on 16 vCPUs (AMD EPYC), summing to 16 min.", "r²SCAN single point, 12 runs: from 58 s (32 atoms, 64 k-points, cell with vacuum) to 3.0 min (64 atoms, 32 k-points, cell with vacuum) on 16 vCPUs (AMD EPYC), summing to 22 min.", "Together these used 12 vCPU-hours.", "These runs were for 7 cuts of its faces together."]}}